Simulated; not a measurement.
{"formula": "Bi(N3)3", "space_group": "P-1", "property": "Bader charges", "method": {"name": "r²SCAN+rVV10, with Bader's analysis of the density", "program": "our DFT code", "known_error": "In our tests on over 100 crystals, our DFT code's and VASP's mean charges of an element differed by 0.01 e in the median, and by about 0.3 e at most, in perchlorates, where our DFT code's match a calculation with all the electrons."}, "notes": ["Sites are numbered by element in the order of the structure's list, and are given only where an element's atoms differ by 0.05 e or more.", "A Bader charge is not an oxidation state: in a salt it's usually smaller, and in an alloy it also counts how the atoms share the space.", "Our own script averages the atoms' charges, and gives any maximum of the density on a bond between two like atoms of a non-metal or metalloid to those atoms.", "The values leave out spin–orbit coupling.", "The remaining notes are on the crystal's structure and ground state.", "r²SCAN makes azides too stable beside N₂. So an azide can seem stable though the real one would release energy by giving off N₂.", "Without spin–orbit coupling, the gap in r²SCAN+rVV10 of a compound of Pb, Bi or Po can be far wider than the real one, as it is in PbTe and Bi₂Te₃.", "With spin–orbit coupling a gap in r²SCAN+rVV10 is usually too narrow, so it needn't be nearer the real one than the gap without."], "values": {"mean_charges_e": {"Bi": 1.92, "N": -0.21}, "charges_of_unlike_sites_e": {"N1": -0.43, "N2": -0.45, "N3": -0.18, "N4": 0.04, "N5": -0.05, "N6": -0.19, "N7": -0.19, "N8": -0.47, "N9": 0.0}, "mean_basin_volumes_Å3": {"Bi": 18.7, "N": 12.8}}, "structure": {"cell": {"a": 6.397, "b": 6.746, "c": 6.794, "alpha": 79.99, "beta": 68.96, "gamma": 82.74}, "sites": [["Bi", "2i", 0.1884, 0.4156, 0.197], ["N", "2i", 0.1199, 0.6728, 0.4263], ["N", "2i", 0.1373, 0.3875, 0.8542], ["N", "2i", 0.192, 0.8359, 0.3539], ["N", "2i", 0.1857, 0.9131, 0.7898], ["N", "2i", 0.2655, 0.9895, 0.2849], ["N", "2i", 0.2759, 0.3389, 0.6922], ["N", "2i", 0.2883, 0.8006, 0.8706], ["N", "2i", 0.3942, 0.6772, 0.9571], ["N", "2i", 0.4006, 0.295, 0.535]], "relaxed_in": "r²SCAN+rVV10", "starting_structure": "a measured one from the Crystallography Open Database"}, "ground_state": {"method": "r²SCAN+rVV10", "program": "our DFT code", "energy_above_hull_meV_per_atom": 567, "magnetic_order": "none"}, "notes_on_the_results": {"notes": ["The remaining notes are on the crystal's structure and ground state.", "Its volume ends 5% smaller than in the measured structure from which it began. The calculation leaves out thermal and zero-point expansion."]}, "run_times": {"this_property": ["Our DFT code, r²SCAN+rVV10 single point with Bader charges (20 atoms, 150 k-points): 16 s on 16 vCPUs (AMD EPYC)."]}}